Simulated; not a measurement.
{"formula": "Sr3PtGa3Ge2", "space_group": "P-62m", "property": "Bader charges", "method": {"name": "r²SCAN, with Bader's analysis of the density", "program": "our DFT code", "known_error": "In our tests on over 100 crystals, our DFT code's and VASP's mean charges of an element differed by 0.01 e in the median, and by about 0.3 e at most, in perchlorates, where our DFT code's match a calculation with all the electrons."}, "notes": ["A Bader charge is not an oxidation state: in a salt it's usually smaller, and in an alloy it also counts how the atoms share the space.", "Our own script averages the atoms' charges, and gives any maximum of the density on a bond between two like atoms of a non-metal or metalloid to those atoms.", "Electrons between the atoms, as in an electride, count as an atom's unless the density has a maximum there.", "The values leave out spin–orbit coupling."], "structure": {"cell": {"a": 7.254, "c": 4.503}, "sites": [["Sr", "3f", 0.4219, 0, 0], ["Pt", "1a", 0, 0, 0], ["Ga", "3g", 0.7754, 0, 0.5], ["Ge", "2d", "1/3", "2/3", 0.5]], "relaxed_in": "r²SCAN", "starting_structure": "a calculated one from the Alexandria database"}, "values": {"mean_charges_e": {"Sr": 1.32, "Pt": -1.42, "Ga": 0.01, "Ge": -1.28}, "mean_basin_volumes_Å3": {"Sr": 18.4, "Pt": 28.2, "Ga": 20.5, "Ge": 30.1}}, "ground_state": {"method": "r²SCAN", "program": "our DFT code", "energy_above_hull_meV_per_atom": 127, "magnetic_order": "none"}, "run_times": {"this_property": ["Our DFT code, r²SCAN single point with Bader charges (9 atoms, 539 k-points): 41 s on 4 vCPUs (Intel Xeon)."]}}